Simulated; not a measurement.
{"formula": "Ce2AgO2Se2", "space_group": "P-4m2", "property": "relaxed structure and formation energy", "method": {"name": "r²SCAN", "program": "dft", "known_error": "On compounds other than oxides and halides in our tests, it missed measured formation enthalpies by 0.06 eV per atom and volumes by 1.6% on average. Its competing phases and elements may have used any of our builds. Put on one zero, their energies agreed within 0.13 meV per atom in nine of ten, but about one magnetic run in fifty ended in another state."}, "notes": ["A learned potential took the relaxation's first steps, and DFT finished it. No distortion of lower symmetry was looked for, except any that an order of spins or orbitals brings, so the crystal may be unstable against one.", "The hull is built from a list of measured and predicted phases of these elements, in the same method. Most of those were relaxed by a learned potential and then loosely by DFT, which in a few left the potential's cell as it was.", "In our tests the cohesive energies of 22 transition metals missed by 0.4 eV per atom on average, and a compound carries its elements' errors in proportion.", "The states at the Fermi level are averaged over about 0.1 eV.", "A label such as O1 counts that element's sites, in the structure's order.", "Our list of phases has no other structure of this formula, so none was compared.", "r²SCAN leaves the 4f electron of trivalent Ce at the Fermi level, which can make an insulator a metal. A partly filled 4f shell has several states in r²SCAN, and a calculation can end in one that is up to 0.1 eV per atom above the lowest.", "r²SCAN can give a metal moments that are too large, or that the real one lacks, and can choose the wrong order.", "The moment on Ce is the spin alone, without the orbital moment, which opposes the spin and is usually larger."], "caution": "Some of these results are doubtful; see the notes after them.", "structure": {"cell": {"a": 3.924, "c": 9.109}, "sites": [["Ag", "1a", 0, 0, 0], ["Ce", "2g", 0, 0.5, 0.361], ["O", "1c", 0.5, 0.5, 0.5], ["O", "1d", 0, 0, 0.5], ["Se", "2g", 0, 0.5, 0.8023]], "relaxed_in": "r²SCAN", "before_relaxation": {"source": "a guess, made by putting other elements into another crystal's structure, and relaxing or resizing it with learned potentials", "space_group": "P-4m2", "cell": {"a": 3.915, "c": 9.133}, "sites": [["Ag", "1a", 0, 0, 0], ["Ce", "2g", 0, 0.5, 0.3612], ["O", "1c", 0.5, 0.5, 0.5], ["O", "1d", 0, 0, 0.5], ["Se", "2g", 0, 0.5, 0.8025]]}}, "values": {"formation_energy_eV_per_atom": -2.504, "energy_above_hull_meV_per_atom": 0, "cohesive_energy_eV_per_atom": 5.58, "band_gap_eV": 0.0, "states_at_fermi_level_per_eV_per_atom": 0.9, "unenhanced_sommerfeld_coefficient_mJ_per_K2_per_mol_of_atoms": 2.13, "density_g_per_cm3": 6.85, "volume_Å3_per_atom": 20.03, "magnetic_order": "ferromagnetic", "kind_of_order_is_decided_in_this_method": false, "net_moment_μB_per_formula_unit": 1.0, "dimensions_of_bonding": 3, "is_polar": false, "nearest_neighbours_Å": {"Ce–O": 2.33, "Ag–Se": 2.66}, "neighbours": {"Ag": "4 Se at 2.66 Å [AgSe₄ tetrahedron, angles 95 to 117°]", "Ce": "4 O at 2.33 Å and 4 Se at 3.15 Å [1 more Se at 4.02 Å]", "O1": "4 Ce at 2.33 Å", "O2": "4 Ce at 2.33 Å", "Se": "2 Ag at 2.66 Å (95° apart) and 4 Ce at 3.15 Å"}, "shortest_distances_of_other_pairs_Å": {"Ce–Ce": 3.76, "Ag–Ce": 3.83, "Ag–Ag": 3.92}, "lowest_mixture_of_other_formulas": [{"formula": "Ce4O4Se3", "space_group": "Pbam", "share_of_atoms": 0.786, "formation_energy_eV_per_atom": -3.111, "structure_is_by_analogy": true}, {"formula": "Ag2Se", "space_group": "P2_12_12_1", "share_of_atoms": 0.214, "formation_energy_eV_per_atom": -0.132, "structure_is_from": "the Materials Project"}], "energy_above_that_mixture_meV_per_atom": -31}, "notes_on_the_results": {"notes": ["Through its 4 Se, Ag shares edges with 4 Ce, and corners with 4 Ag (Ag–Se–Ag 95°) and 8 Ce. Through its 4 O and 4 Se, Ce shares faces with 4 Ce, edges with 2 Ag and 4 Ce, and corners with 4 Ag and 4 Ce.", "The formation energy is relative to fcc Ag, fcc Ce, O₂ molecules and trigonal Se.", "The Ce₄O₄Se₃ in the mixture lies 59 meV per atom below a measured form, which is in space group Amm2 (COD 4305044).", "The relaxed crystal is itself among the listed phases, one built by analogy with a form of Ce₂MnO₂Se₂.", "The magnetic order is undecided, since an order that lay near or below parallel spins in rougher runs has no final run on this structure.", "A distortion to a lower symmetry shifts atoms by up to 0.02 Å, which is averaged out in the structure that is given."]}, "run_times": {"relaxation_and_ground_state": ["The learned potential PET-MAD, first guess at the structure, which DFT may not use (7 atoms): 10 s on 4 vCPUs (Intel Xeon).", "r²SCAN single point, 9 runs (spin-polarised): from 52 s (7 atoms, 64 k-points) to 9.9 min (14 atoms, 196 k-points, light settings) on 4 vCPUs (Intel Xeon), summing to 36 min.", "r²SCAN single point, 4 runs (spin-polarised): from 38 s (7 atoms, 1,024 k-points) to 7.1 min (14 atoms, 512 k-points) on 16 vCPUs, summing to 15 min.", "r²SCAN relaxation (7 atoms, 256 k-points, spin-polarised, 6 steps): 1.8 min on 16 vCPUs (Intel Xeon).", "r²SCAN single point, 2 runs (7 atoms, 294 k-points, light settings): 18 s and 1.7 min (spin-polarised) on 4 vCPUs (Intel Xeon).", "r²SCAN single point, 7 runs (28 atoms, spin-polarised): from 58 s (108 k-points, light settings) to 8.8 min (256 k-points) on 16 vCPUs, summing to 24 min.", "r²SCAN relaxation, 3 runs (28 atoms, spin-polarised): from 2.9 min (75 k-points, 6 steps) to 11 min (256 k-points, 5 steps) on 16 vCPUs, summing to 19 min.", "r²SCAN single point with band energies, 2 runs (7 atoms, 648 k-points, spin-polarised): 5.7 min (bands at 20 k-points) and 7.0 min (bands at 421 k-points) on 16 vCPUs (Intel Xeon).", "Together these used 22 vCPU-hours."]}}